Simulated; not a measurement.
{"formula": "BaHf(AsO4)2", "space_group": "C2/m", "property": "band gap", "method": {"name": "HSE06, without phonons or spin–orbit coupling, but for the values that name the coupling", "program": "dft"}, "notes": ["The change that spin–orbit coupling makes to the gap is from HSE06 made self-consistent with it.", "Coordinates of k are in the reciprocal axes of the conventional cell."], "structure": {"cell": {"a": 8.612, "b": 5.567, "c": 7.973, "beta": 93.6}, "sites": [["Ba", "2a", 0, 0, 0], ["Hf", "2c", 0, 0, 0.5], ["As", "4i", 0.3687, 0, 0.7163], ["O", "4i", 0.2326, 0, 0.5565], ["O", "4i", 0.3074, 0, 0.9092], ["O", "8j", 0.0195, 0.252, 0.3084]], "relaxed_in": "r²SCAN", "starting_structure": "a calculated one, made by putting other elements into a structure from the Materials Project or the Crystallography Open Database and relaxing it with the learned potential PET-OMat"}, "values": {"band_gap_eV": 6.1, "gap_type": "indirect", "valence_top_at": "zone-boundary point k = (1, 0, 0)", "conduction_bottom_at": "Γ", "least_direct_gap_eV": 6.16, "least_direct_gap_at": "Γ", "band_gap_with_spin_orbit_eV": 6.11, "least_direct_gap_with_spin_orbit_eV": 6.16}, "ground_state": {"method": "r²SCAN", "program": "dft", "energy_above_hull_meV_per_atom": 0, "band_gap_eV": 4.9, "band_gap_with_spin_orbit_eV": 4.9, "magnetic_order": "none"}, "notes_on_the_results": {"on_the_method": {"known_error": "In our tests on 19 crystals other than halides to which it gave over 6 eV, HSE06 missed the measured gap, mostly an edge of absorption, by 0.65 eV on average, and was usually too narrow."}}, "run_times": {"this_property": ["HSE06 single point with band energies (12 atoms, 30 k-points, bands at 5 k-points): 2.3 min on 16 vCPUs (AMD EPYC).", "HSE06 single point (12 atoms, 24 k-points): 20 s on 16 vCPUs (AMD EPYC).", "HSE06+SOC single point (12 atoms, 24 k-points): 1.7 min on 16 vCPUs (AMD EPYC).", "Together these used 69 vCPU-minutes."]}}